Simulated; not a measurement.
{"formula": "GeTe", "space_group": "Fm-3m", "property": "the electronic and static permittivities, Born charges and optical vibrations at Γ", "method": {"name": "the dielectric response, starting from the crystal as relaxed in revPBE+D3", "program": "our DFT code", "as_run": ["Our DFT code calculated the response to a field and the vibrations at Γ by perturbation theory in revPBE+D3, for the relaxed crystal."], "in_general": "Perturbation theory gives the electronic permittivity and, except in most magnets, the Born charges. Where it can't take the ground state's functional, another stands in. Harmonic vibrations give the ions' part. Against measurements, r²SCAN's electronic permittivity was typically 5% off (HSE06's 2%), at worst 31% high or 66% low, and the top frequency 3%. Across 120 crystals, r²SCAN's static permittivity was typically 4% off below 20, and 21% above. Our DFT code gives the electrons' response and force constants. A repeat uses VASP. Our own scripts take slopes where runs give only forces or Berry phases, impose symmetry and sum rules, find the modes, and apply Gonze and Lee's formulas.", "caveats": ["In our tests r²SCAN's ε∞ was 7% above measurement in GaAs, but 29% in Cu₂O, whose band edge has d states.", "At room temperature the crystal is rhombohedral, so a measurement may be of that form and not of this one."]}, "notes": ["Our DFT code calculated the response to a field and the vibrations at Γ by perturbation theory in revPBE+D3, for the relaxed crystal."], "caution": "Some of these results are doubtful; see the notes after them.", "structure": {"cell": {"a": 5.881}, "sites": [["Ge", "4a", 0, 0, 0], ["Te", "4b", 0.5, 0.5, 0.5]], "relaxed_in": "revPBE+D3", "starting_structure": "a calculated one from the Materials Project"}, "values": {"electronic_permittivity": null, "static_permittivity": null, "refractive_index": null, "birefringence": null, "lowest_optical_vibration_at_Γ_in_cm⁻¹": null, "highest_vibration_at_Γ_without_the_longitudinal_shift_in_cm⁻¹": null, "highest_vibration_at_Γ_with_the_longitudinal_shift_in_cm⁻¹": null}, "notes_on_the_results": {"notes": ["This tool's values are printed only as calculated, and are too unsure to count as results. In revPBE+D3 the least direct gap is only 0.11 eV, which is under the limit that we set for relying on the response to a field.", "Electronic permittivity ε∞, with the ions held: 111.82. Well below the gap and above the vibrations, the mean gives a refractive index of 10.575. In revPBE+D3, whose gaps are usually too narrow, the least direct gap is only 0.11 eV, so the index and the figures that follow from it may be too large. In our tests r²SCAN's ε∞ was 7% above measurement in GaAs, but 29% in Cu₂O, whose band edge has d states.", "Born charges in e, as means over directions: Ge +10.42, Te −10.42.", "The static permittivity is too unsure to count as a result. A vibration at Γ is imaginary, at 86i cm⁻¹, so in revPBE+D3 the crystal would distort, unless zero-point motion or heat holds it. The ions' response holds only at a minimum. Moving the atoms along the vibration at 86i cm⁻¹ would lower the space group to I4mm, R3m or Imm2, or further, depending on how its components are combined. From the electrons and the real vibrations alone, the static permittivity would be 112.", "Optical vibrations at Γ, without the longitudinal shift, in cm⁻¹: 86i* (×3). Those marked * are infrared-active. With the field that a long polar wave brings, the highest frequency in any direction is 114 cm⁻¹."], "on_the_method": {"caveats": ["This tool's values are printed only as calculated, and are too unsure to count as results.", "In revPBE+D3, whose gaps are usually too narrow, the least direct gap is only 0.11 eV, so the index and the figures that follow from it may be too large.", "The static permittivity is too unsure to count as a result. A vibration at Γ is imaginary, at 86i cm⁻¹, so in revPBE+D3 the crystal would distort, unless zero-point motion or heat holds it."]}}, "run_times": {"this_calculation": ["Our DFT code, revPBE+D3 DFPT Γ-point phonons, permittivity and Born charges with their ground state (2 atoms, 9×9×9 k-mesh, 18×18×18 non-uniform k-mesh for the field's response in a reduced basis): 83 s on 4 vCPUs (Intel Xeon)."]}}